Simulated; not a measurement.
{"formula": "SrPb2Sn3Te6", "space_group": "C2/m", "property": "electric field gradients and quadrupole couplings", "method": {"name": "r²SCAN+rVV10", "program": "dft", "known_error": "In our tests on 74 crystals, 83 quadrupole couplings of various elements lay typically 10% from the measured ones, and within 25% four times in five, though small ones can be far off."}, "notes": ["The gradients are for atoms at rest. Vzz is the tensor's principal value of largest size. A coupling is the size of eQVzz/h, for the isotope's tabulated quadrupole moment Q (Stone, IAEA, INDC(NDS)-0833, 2021). A site's number counts its element's sites in the structure's order.", "Spin–orbit coupling is left out, which can move the gradients at and beside Pb, Sn and Te. In our tests it moved some heavy elements' by next to nothing, and Bi's in Bi₂Se₃ by over half.", "We haven't compared a gradient at Pb with measurement, so the known error doesn't cover it.", "The remaining notes are on the crystal's structure and ground state.", "The ground state's two gaps alone don't show whether spin–orbit coupling has inverted the bands.", "Without spin–orbit coupling, the gap in r²SCAN+rVV10 of a compound of Pb, Bi or Po can be far wider than the real one, as it is in PbTe and Bi₂Te₃.", "With spin–orbit coupling a gap in r²SCAN+rVV10 is usually too narrow, unless the bands are inverted, so it needn't be nearer the real one than the gap without."], "caution": "Some of these results are doubtful; see the notes after them.", "structure": {"cell": {"a": 19.908, "b": 4.555, "c": 9.14, "beta": 103.43}, "sites": [["Sr", "2a", 0, 0, 0], ["Pb", "4i", 0.333, 0, 0.6666], ["Sn", "2c", 0, 0, 0.5], ["Sn", "4i", 0.3335, 0, 0.1682], ["Te", "4i", 0.1654, 0, 0.5875], ["Te", "4i", 0.1702, 0, 0.0797], ["Te", "4i", 0.4985, 0, 0.2575]], "relaxed_in": "r²SCAN+rVV10", "starting_structure": "a calculated one from the Alexandria database"}, "values": {"sites": {"Sr": {"Vzz_1e21_V_per_m2": -0.6, "asymmetry": 0.73, "Vzz_axis": "at 46° to its shortest bond (to Te)", "isotope": "87Sr", "quadrupole_coupling_size_MHz": 4.46, "highest_NQR_line_MHz": 0.711}, "Pb": {"Vzz_1e21_V_per_m2": -1.83, "asymmetry": 0.56}, "Sn1": {"Vzz_1e21_V_per_m2": 1.48, "asymmetry": 0.98}, "Sn2": {"Vzz_1e21_V_per_m2": 1.07, "asymmetry": 0.11}, "Te1": {"Vzz_1e21_V_per_m2": -0.38, "asymmetry": 0.15}, "Te2": {"Vzz_1e21_V_per_m2": -12.6, "asymmetry": 0.04}, "Te3": {"Vzz_1e21_V_per_m2": 12.7, "asymmetry": 0.02}}}, "ground_state": {"method": "r²SCAN+rVV10", "program": "dft", "energy_above_hull_meV_per_atom": 26, "magnetic_order": "none"}, "notes_on_the_results": {"notes": ["Where the asymmetry is near 1, Vzz's sign and axis say little."]}, "run_times": {"this_property": ["r²SCAN+rVV10 single point with electric field gradients (12 atoms, 96 k-points): 19 s on 16 vCPUs (Intel Xeon)."]}}